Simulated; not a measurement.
{"formula": "Sn2Nb2O7", "space_group": "Fd-3m", "property": "effective masses", "method": {"name": "r²SCAN without spin–orbit coupling or phonons, as the bare bands' conductivity masses, averaged over each edge's carriers at 300 K", "program": "The DFT code and BoltzTraP2 26.3.1", "known_error": "We have no test on bands as narrow as its holes', whose masses depend strongly on the functional, and whose real carriers often hop as small polarons, while in our tests the electrons' masses of 12 semiconductors were 8% off HSE06's."}, "notes": ["The distance to the next band is the least at one k-point, among the states within 0.1 eV of the edge."], "structure": {"origin_choice": 2, "cell": {"a": 10.618}, "sites": [["Sn", "16c", 0, 0, 0], ["Nb", "16d", 0.5, 0.5, 0.5], ["O", "8a", 0.125, 0.125, 0.125], ["O", "48f", 0.4363, 0.125, 0.125]], "relaxed_in": "r²SCAN", "starting_structure": "a calculated one from the Materials Project"}, "values": {"electron_mass_mₑ": 1.1, "electron_density_of_states_mass_mₑ": 1.6, "effective_density_of_conduction_states_at_300_K_per_cm3": 5e+19, "conduction_bottom_at": "Γ", "distance_to_the_next_conduction_band_eV": 0.0, "hole_mass_mₑ": 4.6, "hole_density_of_states_mass_mₑ": 11, "effective_density_of_valence_states_at_300_K_per_cm3": 9.4e+20, "valence_top_at": "L", "distance_to_the_next_valence_band_eV": 0.0}, "ground_state": {"method": "r²SCAN", "program": "dft", "energy_above_hull_meV_per_atom": 144, "magnetic_order": "none"}, "notes_on_the_results": {"notes": ["Two bands meet at the conduction bottom, to within 5 meV.", "Two bands meet at the valence top, to within 5 meV.", "The remaining notes are on the crystal's structure and ground state.", "At its size, the gap in r²SCAN is typically 20 to 40% too narrow, by our tests, and can be under half the real one."]}, "run_times": {"this_property": ["r²SCAN single point with band energies (22 atoms, 3×3×3 k-mesh, bands at 16 k-points): 10 s on 4 vCPUs (AMD EPYC).", "r²SCAN single point with band energies, 4 runs (22 atoms, 3×3×3 k-mesh): from 9 s (bands at 73 k-points) to 24 s (bands at 320 k-points) on 16 vCPUs (AMD EPYC), summing to 67 s.", "BoltzTraP2, band interpolation and Boltzmann transport (22 atoms, 8 bands, 145 irreducible k-points): 5 s on 4 vCPUs (Intel Xeon).", "Together these used 19 vCPU-minutes."]}}